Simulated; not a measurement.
{"formula": "NaMgPSO3·9H2O", "space_group": "P2_1", "property": "relaxed structure and formation energy", "method": {"name": "r²SCAN+rVV10", "program": "dft", "known_error": "On molecular and organic crystals with hydrogen in our tests, none with a Hubbard U, it put 14 formation energies 0.1 eV per atom below their measured enthalpies, and made volumes 5% too small, on average. Its competing phases and elements may have used any of our builds. Put on one zero, their energies agreed within 0.13 meV per atom in nine of ten, but about one magnetic run in fifty ended in another state."}, "notes": ["A learned potential took the relaxation's first steps, and DFT finished it. No distortion of lower symmetry was looked for, except any that an order of spins or orbitals brings, so the crystal may be unstable against one.", "The hull is built from a list of measured and predicted phases of these elements, in the same method. Most of those were relaxed by a learned potential and then loosely by DFT, which in a few left the potential's cell as it was.", "The formation energy leaves out zero-point energy, which matters with so much hydrogen.", "A label such as H1 counts that element's sites, in the structure's order.", "Our list of phases has no other structure of this formula, so none was compared.", "The gap in r²SCAN+rVV10 is typically 20 to 30% too narrow, by our tests."], "values": {"formation_energy_eV_per_atom": -1.337, "energy_above_hull_meV_per_atom": 3, "cohesive_energy_eV_per_atom": 3.86, "band_gap_eV": 4.72, "gap_is_direct": true, "least_direct_gap_eV": 4.72, "density_g_per_cm3": 1.74, "volume_Å3_per_atom": 9.02, "magnetic_order": "none", "dimensions_of_bonding": 1, "is_polar": true, "nearest_neighbours_Å": {"H–O": 0.97, "P–O": 1.53, "Mg–O": 2.01, "P–S": 2.06, "Na–O": 2.3}, "neighbours": {"Na": "7 O at 2.30 to 2.86 Å", "Mg": "6 O (1 at 2.01, 3 at 2.07 and 2 at 2.09 Å) [MgO₆ octahedron, angles 84 to 97°]", "H1, H7, H8 and H13": "1 O at 0.97 to 0.98 Å, facing 1 O at 1.77 to 1.93 Å (O–H···O 163 to 178°)", "H2, H9 and H15": "1 O at 0.97 to 0.98 Å, facing 1 S at 2.27 to 2.41 Å (O–H···S 153 to 172°)", "H3 and H18": "1 O at 0.98 Å, facing 1 S at 2.23 to 2.24 Å (O–H···S 171 to 175°)", "H4, H5, H6, H10, H11, H12, H14, H16 and H17": "1 O at 0.98 to 1.00 Å, facing 1 O at 1.64 to 1.73 Å (O–H···O 166 to 175°)", "P": "3 O (1 at 1.53, 1 at 1.54 and 1 at 1.55 Å) and 1 S at 2.06 Å", "O1, O6, O8 and O10": "2 H at 0.98 to 1.00 Å (105 to 107° apart), 1 Mg at 2.07 to 2.09 Å and 1 Na at 2.40 to 2.63 Å", "O2 and O3": "2 H at 0.97 to 0.98 Å (105 to 107° apart) and 1 Na at 2.30 to 2.39 Å", "O4, O11 and O12": "1 P at 1.53 to 1.55 Å", "O5": "2 H at 0.98 and 0.99 Å (109° apart)", "O7": "2 H at 0.99 Å (104° apart) and 1 Mg at 2.01 Å", "O9": "2 H at 0.98 and 0.99 Å (108° apart), 1 Mg at 2.09 Å and 1 Na at 2.86 Å", "S": "1 P at 2.06 Å"}, "shortest_distances_of_other_pairs_Å": {"Na–Mg": 3.34}, "lowest_mixture_of_other_formulas": [{"formula": "Mg3(PO4)2·8H2O", "space_group": "C2/m", "share_of_atoms": 0.363, "formation_energy_eV_per_atom": -1.732, "structure_is_from": "the Materials Project"}, {"formula": "Na2HPO4·7H2O", "space_group": "P2_1/c", "share_of_atoms": 0.284, "formation_energy_eV_per_atom": -1.386, "structure_is_from": "the Materials Project"}, {"formula": "Na2S·9H2O", "space_group": "P4_322", "share_of_atoms": 0.147, "formation_energy_eV_per_atom": -1.112}, {"formula": "H2O", "space_group": "R-3", "share_of_atoms": 0.132, "formation_energy_eV_per_atom": -1.067, "structure_is_from": "the Materials Project"}, {"formula": "H2S", "space_group": "Pbcm", "share_of_atoms": 0.073, "formation_energy_eV_per_atom": -0.175, "structure_is_from": "the Materials Project"}], "energy_above_that_mixture_meV_per_atom": 3}, "structure": {"cell": {"a": 6.226, "b": 12.155, "c": 8.657, "beta": 110.64}, "sites": [["Na", "2a", 0.0459, -0.0001, 0.1115], ["Mg", "2a", 0.3638, 0.5607, 0.7356], ["H", "2a", 0.0112, 0.779, 0.1752], ["H", "2a", 0.0078, 0.0339, 0.7625], ["H", "2a", 0.043, 0.9868, 0.4749], ["H", "2a", 0.0653, 0.708, 0.7942], ["H", "2a", 0.0761, 0.3831, 0.6337], ["H", "2a", 0.1262, 0.6888, 0.4689], ["H", "2a", 0.1385, 0.3655, 0.2461], ["H", "2a", 0.2208, 0.7846, 0.1184], ["H", "2a", 0.2464, 0.5347, 0.2412], ["H", "2a", 0.2609, 0.2882, 0.4028], ["H", "2a", 0.283, 0.6832, 0.952], ["H", "2a", 0.2807, 0.2062, 0.1791], ["H", "2a", 0.3625, 0.1827, 0.0306], ["H", "2a", 0.3846, 0.6928, 0.4875], ["H", "2a", 0.4106, 0.9958, 0.4554], ["H", "2a", 0.4503, 0.3741, 0.9297], ["H", "2a", 0.458, 0.8895, 0.3692], ["H", "2a", 0.4976, 0.9771, 0.9496], ["P", "2a", 0.346, 0.2075, 0.7115], ["O", "2a", 0.0742, 0.4649, 0.6298], ["O", "2a", 0.0651, 0.8114, 0.0918], ["O", "2a", 0.0935, 0.5049, 0.1833], ["O", "2a", 0.0983, 0.248, 0.6672], ["O", "2a", 0.1644, 0.2889, 0.2848], ["O", "2a", 0.1785, 0.6503, 0.8494], ["O", "2a", 0.2777, 0.6571, 0.5338], ["O", "2a", 0.3403, 0.1472, 0.126], ["O", "2a", 0.4237, 0.454, 0.9358], ["O", "2a", 0.4215, 0.9693, 0.3513], ["O", "2a", 0.4549, 0.2604, 0.5952], ["O", "2a", 0.4869, 0.2391, 0.8918], ["S", "2a", 0.3486, 0.0387, 0.6908]], "relaxed_in": "r²SCAN+rVV10", "before_relaxation": {"source": "a calculated one from the Materials Cloud three-dimensional crystals database, as copied in the data set Massive Atomic Diversity", "space_group": "P2_1", "cell": {"a": 6.262, "b": 12.211, "c": 8.617, "beta": 110.65}, "sites": [["Na", "2a", 0.0515, 0, 0.1109], ["Mg", "2a", 0.3587, 0.5611, 0.7325], ["H", "2a", 0.0136, 0.7792, 0.1792], ["H", "2a", 0.0146, 0.0219, 0.7563], ["H", "2a", 0.0509, 0.9872, 0.4769], ["H", "2a", 0.0554, 0.7073, 0.7939], ["H", "2a", 0.0735, 0.3823, 0.6335], ["H", "2a", 0.121, 0.6891, 0.4605], ["H", "2a", 0.1376, 0.3616, 0.2437], ["H", "2a", 0.2269, 0.784, 0.1216], ["H", "2a", 0.2432, 0.528, 0.2509], ["H", "2a", 0.2628, 0.2805, 0.4017], ["H", "2a", 0.2822, 0.6845, 0.9523], ["H", "2a", 0.283, 0.2071, 0.1818], ["H", "2a", 0.3731, 0.1845, 0.0325], ["H", "2a", 0.3838, 0.6929, 0.4826], ["H", "2a", 0.4171, 0.9957, 0.4628], ["H", "2a", 0.4542, 0.3733, 0.9285], ["H", "2a", 0.4684, 0.888, 0.3765], ["H", "2a", 0.4955, 0.9783, 0.9489], ["P", "2a", 0.3446, 0.2082, 0.7107], ["O", "2a", 0.0691, 0.4651, 0.6289], ["O", "2a", 0.0705, 0.8116, 0.0954], ["O", "2a", 0.0937, 0.4933, 0.1928], ["O", "2a", 0.0973, 0.2502, 0.6681], ["O", "2a", 0.1657, 0.2829, 0.2803], ["O", "2a", 0.1761, 0.6503, 0.8489], ["O", "2a", 0.2726, 0.6548, 0.5248], ["O", "2a", 0.348, 0.148, 0.1281], ["O", "2a", 0.4259, 0.454, 0.9347], ["O", "2a", 0.4307, 0.9686, 0.3579], ["O", "2a", 0.4488, 0.2602, 0.5887], ["O", "2a", 0.4907, 0.2414, 0.8918], ["S", "2a", 0.3471, 0.04, 0.6926]]}}, "notes_on_the_results": {"notes": ["Through its 7 O, Na shares a face with 1 Mg, and an edge with 1 Mg. Through its 6 O, Mg shares a face with 1 Na, and an edge with 1 Na. Through its 3 O and 1 S, P shares no corner.", "The strongest bonds, judged by their lengths, form chains and separate PSO₃ and H₂O groups, and the shortest contact between those is H–O at 1.64 Å. Between atoms other than H it is O–O at 2.62 Å.", "The formation energy is relative to bcc Na, hcp Mg, H₂ molecules, black P (measured enthalpies usually start from red P or else from white P, which lies higher), O₂ molecules and orthorhombic S₈.", "No moments survive from a start with parallel spins.", "The band gap is direct, at Γ. The valence bands are as high at the zone-boundary point k = (0, 0, 0.5), to within 0.01 eV. Here k is in the reciprocal axes of the conventional cell."]}, "run_times": {"relaxation_and_ground_state": ["The learned potential PET-MAD, first guess at the structure, which DFT may not use (68 atoms): 32 s on 4 vCPUs (AMD EPYC).", "r²SCAN+rVV10 single point (68 atoms, 20 k-points, spin-polarised): 26 s on 16 vCPUs (AMD EPYC).", "r²SCAN+rVV10 relaxation, 2 runs (68 atoms): 39 s (20 k-points, 7 steps) and 52 s (81 k-points, 2 steps) on 16 vCPUs (AMD EPYC).", "r²SCAN+rVV10 single point with band energies, 3 runs (68 atoms, 20 k-points): from 20 s (bands at 10 k-points) to 55 s (bands at 69 k-points) on 16 vCPUs (AMD EPYC), summing to 98 s.", "Together these used 59 vCPU-minutes."]}}